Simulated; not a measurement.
{"formula": "Sr2PdZn3", "space_group": "Fmmm", "property": "electric field gradients and quadrupole couplings", "method": {"name": "r²SCAN", "program": "our DFT code", "known_error": "In our tests on 74 crystals, 83 quadrupole couplings of various elements lay typically 10% from the measured ones, and within 25% four times in five, though small ones can be far off."}, "notes": ["The gradients are for atoms at rest. Vzz is the tensor's principal value of largest size. A coupling is the size of eQVzz/h, for the isotope's tabulated quadrupole moment Q (Stone, IAEA, INDC(NDS)-0833, 2021). A site's number counts its element's sites in the structure's order.", "The gradient at Pd is what is left of large parts that cancel. In our repeats of gradients over 0.3 × 10²¹ V/m² that passed our other checks, our DFT code's and VASP's sizes differed by over a quarter at 3 of 36 sites of Pd and 12 of 55 of Pt."], "caution": "Some of these results are doubtful; see the notes after them.", "values": {"sites": {"Sr1": {"Vzz_1e21_V_per_m2": -3.51, "asymmetry": 0.31, "isotope": "87Sr", "quadrupole_coupling_size_MHz": 25.9, "highest_NQR_line_MHz": 4.28}, "Sr2": {"Vzz_1e21_V_per_m2": -2.2, "asymmetry": 0.15, "isotope": "87Sr", "quadrupole_coupling_size_MHz": 16.2, "highest_NQR_line_MHz": 2.7}, "Pd": {"Vzz_1e21_V_per_m2": 6.44, "asymmetry": 0.12, "isotope": "105Pd", "quadrupole_coupling_size_MHz": 103, "highest_NQR_line_MHz": 30.7}, "Zn1": {"Vzz_1e21_V_per_m2": 8.27, "asymmetry": 0.03, "Vzz_axis": "along a", "isotope": "67Zn", "quadrupole_coupling_size_MHz": 24.4, "highest_NQR_line_MHz": 7.31}, "Zn2": {"Vzz_1e21_V_per_m2": 6.78, "asymmetry": 0.02, "Vzz_axis": "along a", "isotope": "67Zn", "quadrupole_coupling_size_MHz": 20.0, "highest_NQR_line_MHz": 6.0}}}, "structure": {"cell": {"a": 8.545, "b": 8.915, "c": 15.425}, "sites": [["Sr", "8f", 0.25, 0.25, 0.25], ["Sr", "8g", 0.2448, 0, 0], ["Pd", "8i", 0, 0, 0.1664], ["Zn", "8i", 0, 0, 0.3315], ["Zn", "16m", 0, 0.248, 0.0838]], "relaxed_in": "r²SCAN", "starting_structure": "a calculated one from the Alexandria database"}, "ground_state": {"method": "r²SCAN", "program": "our DFT code", "energy_above_hull_meV_per_atom": 16, "magnetic_order": "none"}, "notes_on_the_results": {"notes": ["At Sr1, Sr2 and Pd, a coarser mesh of k-points may change the gradient by up to a quarter, or by 0.04 × 10²¹ V/m² where it is small.", "The remaining notes are on the crystal's structure and ground state.", "Another structure of this formula, one from Alexandria in space group Pmm2, lies 6 meV per atom below the crystal."]}, "run_times": {"this_property": ["Our DFT code, r²SCAN single point with electric field gradients (12 atoms, 720 k-points): 18 s on 16 vCPUs (AMD EPYC).", "Our DFT code, r²SCAN single point with electric field gradients (12 atoms, 288 k-points): 58 s on 4 vCPUs (Intel Xeon).", "Together these used 8.7 vCPU-minutes."]}}